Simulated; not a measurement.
{"formula": "Ti2IrTe6", "space_group": "C2/m", "property": "one free layer's structure and bands, and the energy to peel it off the crystal", "method": {"name": "r²SCAN+rVV10", "program": "dft", "known_error": "In our tests its exfoliation energies lay within the wide scatter of measurements for three crystals and 35% under the one measurement for a fourth, and of gapless layers only graphene has been compared, whose work function it put 0.3 eV too low."}, "notes": ["The layer's values leave out spin–orbit coupling.", "The shortest contact between the crystal's layers is Te–Te.", "The layer was relaxed with about 14 Å of vacuum between its images, keeping its symmetry, and wasn't tested for distortions or unstable vibrations. Its cell is converged to about 0.3% by its stress, with any steps made between relaxations in fixed cells.", "The space group and the ground state are the bulk crystal's, as are the sizes of the errors in the later notes, though their warnings about the method hold for the layer too."], "caution": "Some of these results are doubtful; see the notes after them.", "values": {"exfoliation_energy_meV_per_Å2": 21.0, "exfoliation_energy_meV_per_atom": 83, "exfoliation_energy_from_a_better_stacking_meV_per_Å2": 21.4, "layer_band_gap_eV": 0.0, "layer_states_at_fermi_level_per_eV_per_atom": 0.26, "layer_work_function_eV": 4.79, "layer_magnetic_order": "none", "layer_thickness_between_outermost_nuclei_Å": 3.58, "layer_strain_when_freed_percent": {"least": -0.3, "greatest": -0.1}, "layer_spacing_in_the_crystal_Å": 6.9, "shortest_contact_between_layers_Å": 3.97}, "structure": {"free_layer": {"layer_group_in_its_standard_setting": "c2/m11", "cell": {"a": 3.786, "b": 9.497, "gamma": 101.5}, "columns": ["element", "x", "y", "height_Å"], "atoms": [["Ti", 0.3444, 0.6888, -0.013], ["Ti", 0.6556, 0.3112, 0.013], ["Ir", 0.0, 0.0, 0.0], ["Te", 0.8898, 0.7796, -1.792], ["Te", 0.5469, 0.0938, -1.696], ["Te", 0.2186, 0.4373, -1.648], ["Te", 0.7814, 0.5627, 1.648], ["Te", 0.4531, 0.9062, 1.696], ["Te", 0.1102, 0.2204, 1.792]], "relaxed_in": "r²SCAN+rVV10"}, "bulk_crystal": {"cell": {"a": 17.195, "b": 3.797, "c": 8.069, "beta": 112.13}, "sites": [["Ti", "4i", 0.3446, 0, 0.6905], ["Ir", "2a", 0, 0, 0], ["Te", "4i", 0.1685, 0, 0.0784], ["Te", "4i", 0.1652, 0, 0.5678], ["Te", "4i", 0.4913, 0, 0.229]], "relaxed_in": "r²SCAN+rVV10", "starting_structure": "a calculated one from the Alexandria database"}}, "ground_state": {"method": "r²SCAN+rVV10", "program": "dft", "energy_above_hull_meV_per_atom": 45, "magnetic_order": "none"}, "notes_on_the_results": {"notes": ["By an estimate from runs of rigid layers, the crystal would gain 0.4 meV/Å² by sliding its layers to another stacking."]}, "run_times": {"this_property": ["r²SCAN+rVV10 single point, 12 runs (9 atoms): from 11 s (90 k-points, cell with vacuum) to 51 s (900 k-points) on 16 vCPUs, summing to 6.6 min.", "r²SCAN+rVV10 relaxation in a fixed cell, 4 runs (9 atoms, 90 k-points, cell with vacuum): from 15 s to 21 s (both of those: 5 steps) on 16 vCPUs (AMD EPYC), summing to 73 s.", "r²SCAN+rVV10 single point with band energies (9 atoms, 90 k-points, bands at 123 k-points, cell with vacuum): 22 s on 16 vCPUs (AMD EPYC).", "Together these used 2.2 vCPU-hours."]}}